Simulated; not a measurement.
{"formula": "V2FeGe", "space_group": "P2_1/m", "property": "Bader charges", "method": {"name": "r²SCAN, with Bader's analysis of the density", "program": "our DFT code", "known_error": "In our tests on over 100 crystals, our DFT code's and VASP's mean charges of an element differed by 0.01 e in the median, and by about 0.3 e at most, in perchlorates, where our DFT code's match a calculation with all the electrons."}, "notes": ["A Bader charge is not an oxidation state: in a salt it's usually smaller, and in an alloy it also counts how the atoms share the space.", "Our own script averages the atoms' charges, and gives any maximum of the density on a bond between two like atoms of a non-metal or metalloid to those atoms.", "Electrons between the atoms, as in an electride, count as an atom's unless the density has a maximum there.", "The remaining notes are on the crystal's structure and ground state.", "r²SCAN puts the magnetic metals Cr, Fe and Co too low in energy beside many of their compounds, so one that has been made can seem unstable, most of all where that element is among its competing phases.", "r²SCAN can give a metal moments that are too large, or that the real one lacks, and can choose the wrong order."], "values": {"mean_charges_e": {"V": 0.7, "Fe": -0.4, "Ge": -1.0}, "mean_basin_volumes_Å3": {"V": 10.8, "Fe": 13.2, "Ge": 17.2}}, "structure": {"cell": {"a": 5.133, "b": 4.252, "c": 5.261, "beta": 115.26}, "sites": [["V", "2e", 0.1393, 0.25, 0.3705], ["V", "2e", 0.158, 0.25, 0.8677], ["Fe", "2e", 0.665, 0.25, 0.3499], ["Ge", "2e", 0.6487, 0.25, 0.8322]], "relaxed_in": "r²SCAN", "starting_structure": "a calculated one from the Alexandria database"}, "ground_state": {"method": "r²SCAN", "program": "our DFT code", "energy_above_hull_meV_per_atom": 69, "magnetic_order": "ferrimagnetic"}, "run_times": {"this_property": ["Our DFT code, r²SCAN single point with Bader charges (8 atoms, 840 k-points, spin-polarised): 1.8 min on 16 vCPUs (Intel Xeon)."]}}